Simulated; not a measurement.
{"formula": "CsBr", "space_group": "Pm-3m", "property": "the optical frequencies, with the atoms that move in each", "method": {"name": "lattice dynamics at Γ, starting from the crystal as relaxed in PBE0", "program": "our DFT code", "run_in": "PBE0", "as_run": ["Our DFT code calculated the vibrations at Γ by perturbation theory in PBE0, for the relaxed crystal."], "in_general": "The harmonic frequencies at the zone centre of the primitive cell are calculated in the ground state's own method and magnetic order, for a metal or an insulator. They leave out the longitudinal shift, anharmonicity and the rest of the zone, so they can't show that a crystal is stable. Against 15 or more crystals' measurements, r²SCAN's and HSE06's highest frequency was typically 2 or 3% off, more if soft. Our DFT code gives the force constants, or VASP the forces on displaced atoms, from which our own scripts take them. The scripts impose the crystal's symmetry and the acoustic sum rule, and find the modes."}, "notes": ["Our DFT code calculated the vibrations at Γ by perturbation theory in PBE0, for the relaxed crystal."], "structure": {"cell": {"a": 4.351}, "sites": [["Cs", "1a", 0, 0, 0], ["Br", "1b", 0.5, 0.5, 0.5]], "relaxed_in": "PBE0", "starting_structure": "a measured one from the Crystallography Open Database"}, "values": {"lowest_optical_vibration_at_Γ_in_cm⁻¹": 60, "highest_vibration_at_Γ_without_the_longitudinal_shift_in_cm⁻¹": 60}, "notes_on_the_results": {"notes": ["Optical vibrations at Γ in cm⁻¹: 60 (×3). Its kinetic energy is 62% Br and 38% Cs. In a polar crystal these are the transverse frequencies.", "Each element's frequency in cm⁻¹, if one of its atoms moved in every primitive cell, all in step, with the other atoms held, as a root mean square over sites and directions: Cs 37 and Br 47. The root mean square of all the frequencies at Γ, with the three acoustic ones as zero, is 42 cm⁻¹."]}, "run_times": {"this_calculation": ["Our DFT code, PBE0 DFPT Γ-point phonons with their ground state (2 atoms, 108 k-points): 15 s on 16 vCPUs (Intel Xeon)."]}}